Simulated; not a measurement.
{"formula": "Y3In3TiS8", "space_group": "R-3m", "property": "dielectric response", "method": {"name": "r²SCAN perturbation theory for the field, and r²SCAN+rVV10 finite displacements for the vibrations, at 0 K", "program": "dft", "known_error": "In our tests against measurements, in r²SCAN, electronic permittivities were typically 5% off (81 crystals)."}, "notes": ["HSE06, or a U, can also open a gap in a crystal that is really a metal, and an insulator's response then doesn't apply to it."], "caution": "The crystal's structure or ground state is in some doubt; see the notes after the results.", "values": {"static_permittivity": null, "electronic_permittivity": null, "ionic_permittivity": null, "refractive_index": null, "principal_refractive_indices": null, "birefringence": null, "reflectance_below_the_gap": null, "electronic_polarisability_Å3_per_formula_unit": null, "static_permittivity_tensor": null, "electronic_permittivity_tensor": null, "born_charges_e": null, "infrared_active_frequencies_cm-1": null, "permittivity_that_each_adds": null, "other_optical_frequencies_cm-1": null, "highest_polar_longitudinal_frequency_cm-1": null}, "structure": {"cell": {"a": 7.699, "c": 22.014}, "sites": [["Y", "9d", 0.5, 0, 0.5], ["In", "9e", 0.5, 0, 0], ["Ti", "3b", 0, 0, 0.5], ["S", "6c", 0, 0, 0.2359], ["S", "18h", 0.1523, 0.8477, 0.5656]], "relaxed_in": "r²SCAN+rVV10", "starting_structure": "a calculated one from the Alexandria database"}, "ground_state": {"method": "r²SCAN+rVV10", "program": "dft", "energy_above_hull_meV_per_atom": 99, "magnetic_order": "none"}, "notes_on_the_results": {"notes": ["No permittivity is given. In r²SCAN+rVV10 the crystal has no gap, so it screens a steady field completely.", "The crystal has no gap in r²SCAN+rVV10, and a separate run found one of 0.30 eV in HSE06.", "The remaining notes are on the crystal's structure and ground state.", "The ground state's bands, in r²SCAN+rVV10, touch or overlap only slightly, and that functional can close a real gap."]}}